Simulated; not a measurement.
{"formula": "BaS", "space_group": "Fm-3m", "property": "relaxed structure and ground state", "method": {"name": "r²SCAN", "program": "ABINIT 10.8.3", "in_general": "The crystal is relaxed with density functional theory in ABINIT, a plane-wave PAW code, using r²SCAN, a meta-GGA functional, with spin. DFT starts from a learned potential's guess (PET-MAD or PET-OMat) where that lies near the starting structure, and from the starting structure too where the guess goes far. A few collinear magnetic orders are tried wherever a moment survives, and the relaxation keeps the starting symmetry unless such an order lowers it. All this is at 0 K, for perfectly ordered crystals, without zero-point energy, spin–orbit coupling, a Hubbard U or long-range dispersion forces. ABINIT's PAW files are the JTH set, which was made with PBE."}, "values": {"volume_Å3_per_atom": 33.52, "density_g_per_cm3": 4.2, "formation_energy_eV_per_atom": -2.402, "band_gap_eV": 2.52, "least_direct_gap_eV": 2.66, "magnetic_order": "none"}, "structure": {"cell": {"a": 6.448}, "sites": [["Ba", "4a", 0, 0, 0], ["S", "4b", 0.5, 0.5, 0.5]], "relaxed_in": "r²SCAN", "starting_structure": "a measured one from the Crystallography Open Database", "before_relaxation": {"space_group": "Fm-3m", "cell": {"a": 6.388}, "sites": [["Ba", "4a", 0, 0, 0], ["S", "4b", 0.5, 0.5, 0.5]]}}, "measured": ["Measured at an unlisted temperature: a = 6.388 Å (Wyckoff, Crystal Structures, volume 1, 1963; COD 9008600). The relaxed volume is 2.8% larger."], "notes_on_the_results": {"notes": ["Relaxed BaS: space group Fm-3m, 2 atoms in the primitive cell, 33.52 Å³ per atom, 4.20 g/cm³", "Neighbours: Ba has 6 S at 3.22 Å [BaS₆ octahedron]. S has 6 Ba at 3.22 Å.", "Formation energy: −2.402 eV per atom, from bcc Ba (space group Im-3m) and orthorhombic S₈ (space group Fddd).", "Magnetism: no moments survive from a start with parallel spins.", "Band gap (r²SCAN): 2.52 eV, indirect, from Γ to X. The least direct gap is 2.66 eV, at X."]}, "run_times": {"this_calculation": ["ABINIT, r²SCAN single point, 2 runs (2 atoms): 22 s (7×7×7 k-mesh) and 28 s (4×4×4 k-mesh, spin-polarised, light settings) on 16 vCPUs (Intel Xeon).", "The learned potential PET-OMat, finite-difference Hessian to precondition DFT's relaxation (2 atoms): 12 s on 4 vCPUs (AMD EPYC).", "ABINIT, r²SCAN relaxation (2 atoms, 4×4×4 k-mesh, 3 steps): 57 s on 16 vCPUs (Intel Xeon).", "ABINIT, r²SCAN single point with band energies (2 atoms, 5×5×5 k-mesh, bands at 66 k-points): 28 s on 16 vCPUs (Intel Xeon).", "Together these used 37 vCPU-minutes."]}}